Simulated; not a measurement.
{"series": "on amorphous SiO₂ with 4.1 OH per nm²: first InL₃ binds at O–H and loses L as HL; and in this step the grafted group loses L as HL to another O–H", "what_changes": "the ligand L", "about": "These values are gathered from the members' own records, and the series may have further members that aren't given here. A pair of members is compared in the methods that have both. The methods disagree on it if two put it in opposite orders, each by more than any stated margin, and it's otherwise too close to tell if one is within that margin. Signs are counted likewise. A percentage is null where the mean size is within the margin. Agreement between methods doesn't show that they're right.", "quantities": [{"quantity": "the barrier from the lowest earlier minimum on the surface to the saddle, in eV", "methods_and_checks": [{"for": ["Cl", "NMe₂", "acac"], "about": "Plane-wave PAW DFT on slabs in VASP 6.6.1, with no zero-point terms. A learned potential proposed the structures, r²SCAN+rVV10 converged them, and any other method is a single point on those. This sort of step missed our check against measurements. Against 4 measured apparent activation energies, of silanes with silica's OH and of water with Al–CH₃, with zero-point terms added, r²SCAN+rVV10 was off by 0.27 eV on average (31% of their mean size), and too low in 2. On the same structures the error was 0.26 eV (30%) in HSE06-D3(BJ), 0.28 eV (33%) in rev-vdW-DF2, 0.48 eV (56%) in RPBE. Of 5 differences over 0.3 eV between those cases, r²SCAN+rVV10 had the right sign in 3, and was off by 0.45 eV (55%) on average. One reference was measured in supercritical CO₂, and one is our slope through two measured rates. No barrier of a metal precursor, or on a nitride, was checked. As a rough test of energies, one molecule's ligand exchanges in r²SCAN+rVV10 released this share of a whole cycle's measured heat, which includes the film's condensation: 72% for Al₂O₃. These checks, and any counts of repeated searches, are from calculations in our DFT code, another code. On our DFT code's structures for 81 cases, VASP's barriers and energies differed from that code's by a mean 0.016 eV in r²SCAN+rVV10 (1.4% of their mean size), by 0.009 eV or less in HSE06-D3(BJ) and RPBE (under 1%), and by 0.031 eV in rev-vdW-DF2 (3%). In the 38 quickest of 64 cases that were repeated whole, r²SCAN+rVV10's values differed by a median 0.013 eV (1%). But three of those searches ended with another path or site, and had values up to fourfold, or 1.5 eV, apart. RPBE has no dispersion term, so can put a state that dispersion binds, as it does a large adsorbed molecule, far too high. The methods' agreement is therefore also counted without it."}, {"for": ["Et"], "about": "Plane-wave PAW DFT on slabs in VASP 6.6.1, with no zero-point terms. A learned potential proposed the structures, r²SCAN+rVV10 converged them, and any other method is a single point on those. This sort of step missed our check against measurements. Against 4 measured apparent activation energies, of silanes with silica's OH and of water with Al–CH₃, with zero-point terms added, r²SCAN+rVV10 was off by 0.27 eV on average (31% of their mean size), and too low in 2. On the same structures the error was 0.26 eV (30%) in HSE06-D3(BJ), 0.28 eV (33%) in rev-vdW-DF2, 0.48 eV (56%) in RPBE. Of 5 differences over 0.3 eV between those cases, r²SCAN+rVV10 had the right sign in 3, and was off by 0.45 eV (55%) on average. One reference was measured in supercritical CO₂, and one is our slope through two measured rates. No barrier of a metal precursor, or on a nitride, was checked. As a rough test of energies, one molecule's ligand exchanges in r²SCAN+rVV10 released this share of a whole cycle's measured heat, which includes the film's condensation: 72% for Al₂O₃. These checks, and any counts of repeated searches, are from calculations in our DFT code, another code. On our DFT code's structures for 81 cases, VASP's barriers and energies differed from that code's by a mean 0.016 eV in r²SCAN+rVV10 (1.4% of their mean size), by 0.009 eV or less in HSE06-D3(BJ) and RPBE (under 1%), and by 0.031 eV in rev-vdW-DF2 (3%). In the 38 quickest of 64 cases that were repeated whole, r²SCAN+rVV10's values differed by a median 0.013 eV (1%). But three of those searches ended with another path or site, and had values up to fourfold, or 1.5 eV, apart. RPBE has no dispersion term, so can put a state that dispersion binds, as it does a large adsorbed molecule, far too high. The methods' agreement is therefore also counted without it. A value “on a cluster” is a hybrid's on the slab, corrected to the named method on a cluster that is cut from it, and so isn't independent of that hybrid's."}], "members": [{"member": "Cl", "note": "Its own record lists a doubt. Its step draws two distant sites together, and its energies may be far lower at a closer pair. Its first exchange was kept to paired silanols, and so may be at another site than that exchange's own record has. It lies at whichever site of one amorphous patch its own search chose, so a difference from another member can be that of their sites. Its saddle is very loose, or another motion's.", "r²SCAN+rVV10": 1.43, "HSE06-D3(BJ)": 1.53, "rev-vdW-DF2": 1.39, "RPBE": 1.51}, {"member": "Et", "note": "Its first exchange was kept to paired silanols, and so may be at another site than that exchange's own record has. It lies at whichever site of one amorphous patch its own search chose, so a difference from another member can be that of their sites.", "r²SCAN+rVV10": 1.27, "CCSD(T) on a cluster": 1.41, "HSE06-D3(BJ)": 1.35, "rev-vdW-DF2": 1.31, "RPBE": 1.25, "ωB97M-V on a cluster": 1.41}, {"member": "NMe₂", "note": "No saddle was found, and the barrier is unknown."}, {"member": "acac", "note": "Its own record lists a doubt. Its step draws two distant sites together, and its energies may be far lower at a closer pair. Its first exchange was kept to paired silanols, and so may be at another site than that exchange's own record has. It lies at whichever site of one amorphous patch its own search chose, so a difference from another member can be that of their sites.", "r²SCAN+rVV10": 0.75, "HSE06-D3(BJ)": 0.84, "rev-vdW-DF2": 0.77, "RPBE": 0.79}], "agreement": {"margin": 0.03, "all methods but RPBE and CCSD(T) on a cluster and ωB97M-V on a cluster": {"on_each_member's_sign": {"agree": 3, "disagree": 0}, "on_each_pair's_order": {"agree": 3, "disagree": 0}}, "all methods": {"on_each_member's_sign": {"agree": 3, "disagree": 0}, "on_each_pair's_order": {"agree": 3, "disagree": 0}}, "HSE06-D3(BJ) against r²SCAN+rVV10": {"on_each_member's_sign": {"agree": 3, "disagree": 0}, "on_each_pair's_order": {"agree": 3, "disagree": 0}, "mean_difference": 0.09, "mean_absolute_difference_as_percent_of_the_mean_size": 7.8, "mean_absolute_difference_in_changes_between_members_as_percent_of_their_mean_size": 2.9}, "rev-vdW-DF2 against r²SCAN+rVV10": {"on_each_member's_sign": {"agree": 3, "disagree": 0}, "on_each_pair's_order": {"agree": 3, "disagree": 0}, "mean_difference": 0.00667, "mean_absolute_difference_as_percent_of_the_mean_size": 2.9, "mean_absolute_difference_in_changes_between_members_as_percent_of_their_mean_size": 11.8}, "RPBE against r²SCAN+rVV10": {"on_each_member's_sign": {"agree": 3, "disagree": 0}, "on_each_pair's_order": {"agree": 3, "disagree": 0}, "mean_difference": 0.0333, "mean_absolute_difference_as_percent_of_the_mean_size": 4.1, "mean_absolute_difference_in_changes_between_members_as_percent_of_their_mean_size": 14.7}}}, {"quantity": "the largest rise on the whole way from the reactants to the products, any desorption included, in eV", "methods_and_checks": [{"for": ["Cl", "NMe₂", "acac"], "about": "Plane-wave PAW DFT on slabs in VASP 6.6.1, with no zero-point terms. A learned potential proposed the structures, r²SCAN+rVV10 converged them, and any other method is a single point on those. This sort of step missed our check against measurements. Against 4 measured apparent activation energies, of silanes with silica's OH and of water with Al–CH₃, with zero-point terms added, r²SCAN+rVV10 was off by 0.27 eV on average (31% of their mean size), and too low in 2. On the same structures the error was 0.26 eV (30%) in HSE06-D3(BJ), 0.28 eV (33%) in rev-vdW-DF2, 0.48 eV (56%) in RPBE. Of 5 differences over 0.3 eV between those cases, r²SCAN+rVV10 had the right sign in 3, and was off by 0.45 eV (55%) on average. One reference was measured in supercritical CO₂, and one is our slope through two measured rates. No barrier of a metal precursor, or on a nitride, was checked. As a rough test of energies, one molecule's ligand exchanges in r²SCAN+rVV10 released this share of a whole cycle's measured heat, which includes the film's condensation: 72% for Al₂O₃. These checks, and any counts of repeated searches, are from calculations in our DFT code, another code. On our DFT code's structures for 81 cases, VASP's barriers and energies differed from that code's by a mean 0.016 eV in r²SCAN+rVV10 (1.4% of their mean size), by 0.009 eV or less in HSE06-D3(BJ) and RPBE (under 1%), and by 0.031 eV in rev-vdW-DF2 (3%). In the 38 quickest of 64 cases that were repeated whole, r²SCAN+rVV10's values differed by a median 0.013 eV (1%). But three of those searches ended with another path or site, and had values up to fourfold, or 1.5 eV, apart. RPBE has no dispersion term, so can put a state that dispersion binds, as it does a large adsorbed molecule, far too high. The methods' agreement is therefore also counted without it."}, {"for": ["Et"], "about": "Plane-wave PAW DFT on slabs in VASP 6.6.1, with no zero-point terms. A learned potential proposed the structures, r²SCAN+rVV10 converged them, and any other method is a single point on those. This sort of step missed our check against measurements. Against 4 measured apparent activation energies, of silanes with silica's OH and of water with Al–CH₃, with zero-point terms added, r²SCAN+rVV10 was off by 0.27 eV on average (31% of their mean size), and too low in 2. On the same structures the error was 0.26 eV (30%) in HSE06-D3(BJ), 0.28 eV (33%) in rev-vdW-DF2, 0.48 eV (56%) in RPBE. Of 5 differences over 0.3 eV between those cases, r²SCAN+rVV10 had the right sign in 3, and was off by 0.45 eV (55%) on average. One reference was measured in supercritical CO₂, and one is our slope through two measured rates. No barrier of a metal precursor, or on a nitride, was checked. As a rough test of energies, one molecule's ligand exchanges in r²SCAN+rVV10 released this share of a whole cycle's measured heat, which includes the film's condensation: 72% for Al₂O₃. These checks, and any counts of repeated searches, are from calculations in our DFT code, another code. On our DFT code's structures for 81 cases, VASP's barriers and energies differed from that code's by a mean 0.016 eV in r²SCAN+rVV10 (1.4% of their mean size), by 0.009 eV or less in HSE06-D3(BJ) and RPBE (under 1%), and by 0.031 eV in rev-vdW-DF2 (3%). In the 38 quickest of 64 cases that were repeated whole, r²SCAN+rVV10's values differed by a median 0.013 eV (1%). But three of those searches ended with another path or site, and had values up to fourfold, or 1.5 eV, apart. RPBE has no dispersion term, so can put a state that dispersion binds, as it does a large adsorbed molecule, far too high. The methods' agreement is therefore also counted without it. A value “on a cluster” is a hybrid's on the slab, corrected to the named method on a cluster that is cut from it, and so isn't independent of that hybrid's."}], "members": [{"member": "Cl", "note": "Its own record lists a doubt. Its step draws two distant sites together, and its energies may be far lower at a closer pair. Its first exchange was kept to paired silanols, and so may be at another site than that exchange's own record has. It lies at whichever site of one amorphous patch its own search chose, so a difference from another member can be that of their sites.", "r²SCAN+rVV10": 1.61, "HSE06-D3(BJ)": 1.7, "rev-vdW-DF2": 1.57, "RPBE": 1.51}, {"member": "Et", "note": "Its first exchange was kept to paired silanols, and so may be at another site than that exchange's own record has. It lies at whichever site of one amorphous patch its own search chose, so a difference from another member can be that of their sites.", "r²SCAN+rVV10": 1.27, "CCSD(T) on a cluster": 1.41, "HSE06-D3(BJ)": 1.35, "rev-vdW-DF2": 1.31, "RPBE": 1.25, "ωB97M-V on a cluster": 1.41}, {"member": "NMe₂", "note": "No saddle was found, and the barrier is unknown."}, {"member": "acac", "note": "Its own record lists a doubt. Its step draws two distant sites together, and its energies may be far lower at a closer pair. Its first exchange was kept to paired silanols, and so may be at another site than that exchange's own record has. It lies at whichever site of one amorphous patch its own search chose, so a difference from another member can be that of their sites.", "r²SCAN+rVV10": 1.64, "HSE06-D3(BJ)": 1.6, "rev-vdW-DF2": 1.46, "RPBE": 0.79}], "agreement": {"margin": 0.03, "all methods but RPBE and CCSD(T) on a cluster and ωB97M-V on a cluster": {"on_each_member's_sign": {"agree": 3, "disagree": 0}, "on_each_pair's_order": {"agree": 2, "disagree": 0, "too_close_to_tell": 1}}, "all methods": {"on_each_member's_sign": {"agree": 3, "disagree": 0}, "on_each_pair's_order": {"agree": 1, "disagree": 1, "too_close_to_tell": 1}}, "HSE06-D3(BJ) against r²SCAN+rVV10": {"on_each_member's_sign": {"agree": 3, "disagree": 0}, "on_each_pair's_order": {"agree": 2, "disagree": 0, "too_close_to_tell": 1}, "mean_difference": 0.0433, "mean_absolute_difference_as_percent_of_the_mean_size": 4.6, "mean_absolute_difference_in_changes_between_members_as_percent_of_their_mean_size": 35.1}, "rev-vdW-DF2 against r²SCAN+rVV10": {"on_each_member's_sign": {"agree": 3, "disagree": 0}, "on_each_pair's_order": {"agree": 2, "disagree": 0, "too_close_to_tell": 1}, "mean_difference": -0.06, "mean_absolute_difference_as_percent_of_the_mean_size": 5.8, "mean_absolute_difference_in_changes_between_members_as_percent_of_their_mean_size": 59.5}, "RPBE against r²SCAN+rVV10": {"on_each_member's_sign": {"agree": 3, "disagree": 0}, "on_each_pair's_order": {"agree": 1, "disagree": 1, "too_close_to_tell": 1}, "mean_difference": -0.323, "mean_absolute_difference_as_percent_of_the_mean_size": 21.5, "mean_absolute_difference_in_changes_between_members_as_percent_of_their_mean_size": 224.3}}}, {"quantity": "the reaction energy, in eV", "methods_and_checks": [{"for": ["Cl", "NMe₂", "acac"], "about": "Plane-wave PAW DFT on slabs in VASP 6.6.1, with no zero-point terms. A learned potential proposed the structures, r²SCAN+rVV10 converged them, and any other method is a single point on those. This sort of step missed our check against measurements. Against 4 measured apparent activation energies, of silanes with silica's OH and of water with Al–CH₃, with zero-point terms added, r²SCAN+rVV10 was off by 0.27 eV on average (31% of their mean size), and too low in 2. On the same structures the error was 0.26 eV (30%) in HSE06-D3(BJ), 0.28 eV (33%) in rev-vdW-DF2, 0.48 eV (56%) in RPBE. Of 5 differences over 0.3 eV between those cases, r²SCAN+rVV10 had the right sign in 3, and was off by 0.45 eV (55%) on average. One reference was measured in supercritical CO₂, and one is our slope through two measured rates. No barrier of a metal precursor, or on a nitride, was checked. As a rough test of energies, one molecule's ligand exchanges in r²SCAN+rVV10 released this share of a whole cycle's measured heat, which includes the film's condensation: 72% for Al₂O₃. These checks, and any counts of repeated searches, are from calculations in our DFT code, another code. On our DFT code's structures for 81 cases, VASP's barriers and energies differed from that code's by a mean 0.016 eV in r²SCAN+rVV10 (1.4% of their mean size), by 0.009 eV or less in HSE06-D3(BJ) and RPBE (under 1%), and by 0.031 eV in rev-vdW-DF2 (3%). In the 38 quickest of 64 cases that were repeated whole, r²SCAN+rVV10's values differed by a median 0.013 eV (1%). But three of those searches ended with another path or site, and had values up to fourfold, or 1.5 eV, apart. RPBE has no dispersion term, so can put a state that dispersion binds, as it does a large adsorbed molecule, far too high. The methods' agreement is therefore also counted without it."}, {"for": ["Et"], "about": "Plane-wave PAW DFT on slabs in VASP 6.6.1, with no zero-point terms. A learned potential proposed the structures, r²SCAN+rVV10 converged them, and any other method is a single point on those. This sort of step missed our check against measurements. Against 4 measured apparent activation energies, of silanes with silica's OH and of water with Al–CH₃, with zero-point terms added, r²SCAN+rVV10 was off by 0.27 eV on average (31% of their mean size), and too low in 2. On the same structures the error was 0.26 eV (30%) in HSE06-D3(BJ), 0.28 eV (33%) in rev-vdW-DF2, 0.48 eV (56%) in RPBE. Of 5 differences over 0.3 eV between those cases, r²SCAN+rVV10 had the right sign in 3, and was off by 0.45 eV (55%) on average. One reference was measured in supercritical CO₂, and one is our slope through two measured rates. No barrier of a metal precursor, or on a nitride, was checked. As a rough test of energies, one molecule's ligand exchanges in r²SCAN+rVV10 released this share of a whole cycle's measured heat, which includes the film's condensation: 72% for Al₂O₃. These checks, and any counts of repeated searches, are from calculations in our DFT code, another code. On our DFT code's structures for 81 cases, VASP's barriers and energies differed from that code's by a mean 0.016 eV in r²SCAN+rVV10 (1.4% of their mean size), by 0.009 eV or less in HSE06-D3(BJ) and RPBE (under 1%), and by 0.031 eV in rev-vdW-DF2 (3%). In the 38 quickest of 64 cases that were repeated whole, r²SCAN+rVV10's values differed by a median 0.013 eV (1%). But three of those searches ended with another path or site, and had values up to fourfold, or 1.5 eV, apart. RPBE has no dispersion term, so can put a state that dispersion binds, as it does a large adsorbed molecule, far too high. The methods' agreement is therefore also counted without it. A value “on a cluster” is a hybrid's on the slab, corrected to the named method on a cluster that is cut from it, and so isn't independent of that hybrid's."}], "members": [{"member": "Cl", "note": "Its own record lists a doubt. Its step draws two distant sites together, and its energies may be far lower at a closer pair. Its first exchange was kept to paired silanols, and so may be at another site than that exchange's own record has. It lies at whichever site of one amorphous patch its own search chose, so a difference from another member can be that of their sites.", "r²SCAN+rVV10": 1.61, "HSE06-D3(BJ)": 1.7, "rev-vdW-DF2": 1.57, "RPBE": 1.44}, {"member": "Et", "note": "Its first exchange was kept to paired silanols, and so may be at another site than that exchange's own record has. It lies at whichever site of one amorphous patch its own search chose, so a difference from another member can be that of their sites.", "r²SCAN+rVV10": -0.01, "HSE06-D3(BJ)": 0.08, "rev-vdW-DF2": 0.05, "RPBE": -0.5}, {"member": "NMe₂", "note": "Its own record lists a doubt. Its first exchange was kept to paired silanols, and so may be at another site than that exchange's own record has. It lies at whichever site of one amorphous patch its own search chose, so a difference from another member can be that of their sites.", "r²SCAN+rVV10": 0.36, "HSE06-D3(BJ)": 0.28, "rev-vdW-DF2": 0.33, "RPBE": -0.61}, {"member": "acac", "note": "Its own record lists a doubt. Its step draws two distant sites together, and its energies may be far lower at a closer pair. Its first exchange was kept to paired silanols, and so may be at another site than that exchange's own record has. It lies at whichever site of one amorphous patch its own search chose, so a difference from another member can be that of their sites.", "r²SCAN+rVV10": 1.64, "HSE06-D3(BJ)": 1.6, "rev-vdW-DF2": 1.46, "RPBE": 0.73}], "agreement": {"margin": 0.03, "all methods but RPBE": {"on_each_member's_sign": {"agree": 3, "disagree": 0, "too_close_to_tell": 1}, "on_each_pair's_order": {"agree": 5, "disagree": 0, "too_close_to_tell": 1}}, "all methods": {"on_each_member's_sign": {"agree": 2, "disagree": 2}, "on_each_pair's_order": {"agree": 4, "disagree": 1, "too_close_to_tell": 1}}, "HSE06-D3(BJ) against r²SCAN+rVV10": {"on_each_member's_sign": {"agree": 3, "disagree": 0, "too_close_to_tell": 1}, "on_each_pair's_order": {"agree": 5, "disagree": 0, "too_close_to_tell": 1}, "mean_difference": 0.015, "mean_absolute_difference_as_percent_of_the_mean_size": 8.3, "mean_absolute_difference_in_changes_between_members_as_percent_of_their_mean_size": 10.3}, "rev-vdW-DF2 against r²SCAN+rVV10": {"on_each_member's_sign": {"agree": 3, "disagree": 0, "too_close_to_tell": 1}, "on_each_pair's_order": {"agree": 5, "disagree": 0, "too_close_to_tell": 1}, "mean_difference": -0.0475, "mean_absolute_difference_as_percent_of_the_mean_size": 8.6, "mean_absolute_difference_in_changes_between_members_as_percent_of_their_mean_size": 11.8}, "RPBE against r²SCAN+rVV10": {"on_each_member's_sign": {"agree": 2, "disagree": 1, "too_close_to_tell": 1}, "on_each_pair's_order": {"agree": 4, "disagree": 1, "too_close_to_tell": 1}, "mean_difference": -0.635, "mean_absolute_difference_as_percent_of_the_mean_size": 70.2, "mean_absolute_difference_in_changes_between_members_as_percent_of_their_mean_size": 45.5}}}]}